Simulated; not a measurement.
{"formula": "Ba2Ca2BiAsO", "space_group": "I4mm", "property": "Bader charges", "method": {"name": "r²SCAN+rVV10, with Bader's analysis of the density", "program": "our DFT code", "known_error": "In our tests on over 100 crystals, our DFT code's and VASP's mean charges of an element differed by 0.01 e in the median, and by about 0.3 e at most, in perchlorates, where our DFT code's match a calculation with all the electrons."}, "notes": ["Sites are numbered by element in the order of the structure's list, and are given only where an element's atoms differ by 0.05 e or more.", "A Bader charge is not an oxidation state: in a salt it's usually smaller, and in an alloy it also counts how the atoms share the space.", "Our own script averages the atoms' charges, and gives any maximum of the density on a bond between two like atoms of a non-metal or metalloid to those atoms.", "The values leave out spin–orbit coupling.", "The remaining notes are on the crystal's structure and ground state.", "The ground state's two gaps alone don't show whether spin–orbit coupling has inverted the bands.", "Without spin–orbit coupling, the gap in r²SCAN+rVV10 of a compound of Pb, Bi or Po can be far wider than the real one, as it is in PbTe and Bi₂Te₃.", "With spin–orbit coupling a gap in r²SCAN+rVV10 is usually too narrow, unless the bands are inverted, so it needn't be nearer the real one than the gap without."], "structure": {"cell": {"a": 4.805, "c": 17.483}, "sites": [["Ba", "2a", 0, 0, 0], ["Ba", "2a", 0, 0, 0.3368], ["Ca", "4b", 0, 0.5, 0.1577], ["Bi", "2a", 0, 0, 0.7905], ["As", "2a", 0, 0, 0.5391], ["O", "2a", 0, 0, 0.1545]], "relaxed_in": "r²SCAN+rVV10", "starting_structure": "a calculated one from the Open Quantum Materials Database"}, "values": {"mean_charges_e": {"Ba": 1.29, "Ca": 1.43, "Bi": -1.9, "As": -2.0, "O": -1.53}, "charges_of_unlike_sites_e": {"Ba1": 1.31, "Ba2": 1.26}, "mean_basin_volumes_Å3": {"Ba": 29.9, "Ca": 13.9, "Bi": 52.3, "As": 45.0, "O": 17.0}}, "ground_state": {"method": "r²SCAN+rVV10", "program": "our DFT code", "energy_above_hull_meV_per_atom": 13, "magnetic_order": "none"}, "run_times": {"this_property": ["Our DFT code, r²SCAN+rVV10 single point with Bader charges (7 atoms, 243 k-points): 23 s on 4 vCPUs (AMD EPYC)."]}}